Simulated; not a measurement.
{"fragment": "Ta(CH2)(CH3)2Cl2", "formula": "TaC3H8Cl2", "face": "TaSi₂(10-12)", "about": "Part of a network of reactions for the thermal atomic layer deposition of TaSi2 on itself. The slab was cut from the crystal at rev-vdW-DF2's lattice (a = 4.800, c = 6.586 Å), and is 7.6 Å thick, with its lowest 52% of atoms held and Si outermost. In rev-vdW-DF2 it had the lowest surface energy of 24 endings of 6 low-index faces that aren't polar, each in its smallest cell, at chemical potentials midway between those of the film's equilibria with its two neighbouring solids. In rev-vdW-DF2's tests of this slab with Cl, CO and an adatom, a finer k-mesh than the energies' moved an energy of adsorption by up to 0.009 eV (0.6%), a wider cell (where the site was the same) by 0.01 eV (0.7%), and more held layers by 0.06 eV (3.8%), where the percentages are of those energies' mean size.", "method": "Plane-wave PAW DFT. rev-vdW-DF2 made the structures and vibrations, from starts that learned potentials proposed, and r²SCAN+rVV10, optB88-vdW and RPBE are single points on those structures. optB88-vdW is close kin to rev-vdW-DF2, so their agreement shows little, and RPBE has no dispersion, so it binds large fragments too weakly. A star marks what is adsorbed. Each fragment is alone in its cell on a clean face, where a film that grows is crowded and rough. Energies are electronic, with no zero-point energy unless they say so. The slab is Ta27Si60, with its lowest 45 atoms held, in a cell of 1.53 nm² by 25 Å, with a dipole correction. Its k-mesh is 2×2 shifted for structures and 3×3 shifted for energies, which are extrapolated from a Gaussian smearing of 0.2 eV. Each energy had a search for lower electronic states. rev-vdW-DF2's also tested for a magnet, and the other methods have spin only where it found one. Free molecules and solids were relaxed in rev-vdW-DF2 too, in cells and meshes of their own, and each method has one cutoff for them and the slab. Atoms count as bonded within 1.22 times the sum of their covalent radii plus 0.1 Å, and hollows of different stacking aren't told apart. Wavenumbers are with the slab held still, so by the reduced mass the stretch of a bond to one of its atoms is too low, by up to about half where that atom is much the lighter.", "search": "The learned potential PET-MAD relaxed 112 starts, which were made by docking it at random sites. It then tried 96 changes to the lowest. Another learned potential relaxed 144 more starts. DFT relaxed 5 of the proposed structures.", "known_errors": ["Against 9 binding energies of H, O and small molecules on Ru, Rh and Ir, derived from measurements, the mean absolute error was 0.33 eV (29% of the mean size) in rev-vdW-DF2, 0.49 (43%) in r²SCAN+rVV10, 0.33 (29%) in optB88-vdW and 0.29 (25%) in RPBE. In rev-vdW-DF2, all of them were too strong. RPBE's error is mostly that of NH₃ and two alkanes, which it binds too weakly or not at all. In rev-vdW-DF2, 7 differences between them of over 0.2 eV (0.61 on average) were 25% off, and 100% had the right sign. So rev-vdW-DF2 missed our pass mark (0.2 eV and 25%, with differences under 50% off and 85% right in sign). Trends between faces are barely tested. No measured case had a halogen, a precursor or a large ligand, or was on Mo or a compound.", "In all 26 whole reactions that were checked against tabulated enthalpies (of metal halides, carbonyls and RuO₄), all four methods put the way from the gaseous precursor to the film too far uphill, by a mean 1.6 to 1.9 eV a molecule (47% to 57% of the mean size). Their spread doesn't show this error, and how it's shared among the steps is unknown.", "A random 75 early fragments were searched again, about three times as hard and from another seed. In rev-vdW-DF2 that found a state over 0.1 eV lower (3% of a mean formation energy) in 6 of them, by at most 0.8 eV. The larger ones among them had had about 50 to 65 starts on PET-MAD, where later ones have 112."], "first_starts_that_became_something_else_on_PET-MAD": {"Ta(CH2)(CH3)Cl2* + CH3*": 19, "Ta(CH2)(CH3)2Cl* + Cl*": 14, "Ta(CH2)(CH3)Cl* + CH3* + Cl*": 6, "Ta(C2H5)(CH3)Cl2*": 4, "others": 10}, "formation_energy_eV": {"reaction": "Ta(solid) + 3 CH4(g) + 2 HCl(g) → Ta(CH2)(CH3)2Cl2* + 3 H2(g)", "rev-vdW-DF2": -0.59, "r²SCAN+rVV10": -0.79, "optB88-vdW": -0.62, "RPBE": 1.34, "range": "2.13 eV, 255% of their mean size (0.20 eV without RPBE)", "signs": "differ, but only by RPBE's"}, "in_rev-vdW-DF2": {"bonded": "Ta to 5 Si and 2 Ta; C to 1 Si and 1 Ta; H to 1 Ta (×2); C to 1 Ta; Cl to 1 Si (×2)", "bonds_to_the_slab_Å": {"Ta1–Si(s)": [2.78, 2.81, 2.9, 2.91, 3.23], "Ta1–Ta(s)": [3.1, 3.56], "C2–Si(s)": [1.87], "C2–Ta(s)": [2.51], "H4–Ta(s)": [2.04], "C5–Ta(s)": [2.47], "H6–Ta(s)": [2.04], "Cl13–Si(s)": [2.21], "Cl14–Si(s)": [2.23]}, "own_bonds_Å": {"Ta1–C2": 2.19, "C2–H4": 1.16, "Ta1–C5": 2.26, "C5–H6": 1.16, "Ta1–C9": 2.26, "Ta1–Cl13": 2.78, "Ta1–Cl14": 2.68}, "bader_charge_e": -1.74, "bader_charges_e": {"Ta1": 1.72, "C2": -1.21, "C5": -0.51, "C9": -0.36, "Cl13": -0.69, "Cl14": -0.69}, "work_function_eV": {"clean": 4.94, "with_it": 4.85}, "d_band_centre_of_the_bonded_atoms_when_clean_eV": 0.62, "largest_move_of_a_slab_atom_Å": 0.39, "poses_and_their_eV_above_it_on_the_structures_mesh": [["Ta to 5 Si and 2 Ta; C to 1 Si and 1 Ta; H to 1 Ta (×2); C to 1 Ta; Cl to 1 Si (×2)", 0.0], ["Ta to 5 Si and 1 Ta; C to 1 Si; C to 1 Si and 1 Ta; H to 1 Ta; Cl to 1 Ta; Cl to 1 Si", 0.15], ["Ta to 3 Si and 3 Ta; C to 1 Si and 1 Ta; C to 1 Si; Cl to 1 Ta (×2)", 0.31], ["Ta to 2 Si and 2 Ta; C to 1 Si (×2); Cl to 1 Ta (×2)", 0.48], ["Ta to 2 Si and 2 Ta; C to 1 Si and 1 Ta; C to 1 Si; Cl to 1 Si; Cl to 1 Ta", 0.76]], "structure_Å": "Ta1 0.00 0.00 1.27; C2 -0.40 2.16 1.32; H3 -0.86 2.57 2.23; H4 0.53 2.84 1.23; C5 -2.16 -0.40 1.80; H6 -3.15 -0.56 1.22; H7 -2.46 0.50 2.38; H8 -2.16 -1.27 2.46; C9 -0.02 0.10 3.53; H10 0.24 1.13 3.84; H11 -0.97 -0.17 4.00; H12 0.76 -0.56 3.94; Cl13 0.11 -2.65 2.11; Cl14 2.49 0.53 2.11; Si(s) -0.01 0.29 -1.53; Ta(s) -2.34 -0.70 -0.65; Ta(s) 0.79 2.81 -0.78; Si(s) 1.78 -1.27 -0.65; Si(s) -0.58 -2.54 0.01; Si(s) 2.70 1.25 0.01; Si(s) -1.64 1.82 -0.04"}, "run_times": ["a search for a fragment's poses with the learned potential PET-MAD (101 atoms): 1,721 s on 16 vCPUs (Intel Xeon).", "relaxations with a learned potential, and not DFT (101 atoms): 46 s on one shared H100.", "rev-vdW-DF2 relaxation of a slab, 6 runs (87 to 101 atoms): 36 to 1,254 s each on 16 vCPUs (AMD EPYC, Intel Xeon).", "rev-vdW-DF2 single point on a slab, with a search for lower electronic states, 3 runs (87 to 101 atoms): 24 to 412 s each on 16 vCPUs (AMD EPYC).", "r²SCAN+rVV10 single point on a slab, with a search for lower electronic states, 2 runs (87 to 101 atoms): 135 to 304 s each on 16 vCPUs (AMD EPYC).", "optB88-vdW single point on a slab, with a search for lower electronic states, 2 runs (87 to 101 atoms): 43 to 310 s each on 16 vCPUs (AMD EPYC, Intel Xeon).", "RPBE single point on a slab, with a search for lower electronic states, 2 runs (87 to 101 atoms): 48 to 182 s each on 16 vCPUs (AMD EPYC, Intel Xeon).", "rev-vdW-DF2 force constants of an adsorbate by finite differences in the DFT code, 3 runs (101 atoms): 465 to 878 s each on 16 vCPUs (AMD EPYC)."]}